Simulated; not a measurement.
{"formula": "CaLa2Pt", "space_group": "Cmcm", "property": "Bader charges", "method": {"name": "r²SCAN, with Bader's analysis of the density", "program": "our DFT code", "known_error": "In our tests on over 100 crystals, our DFT code's and VASP's mean charges of an element differed by 0.01 e in the median, and by about 0.3 e at most, in perchlorates, where our DFT code's match a calculation with all the electrons."}, "notes": ["A Bader charge is not an oxidation state: in a salt it's usually smaller, and in an alloy it also counts how the atoms share the space.", "Our own script averages the atoms' charges, and gives any maximum of the density on a bond between two like atoms of a non-metal or metalloid to those atoms.", "Electrons between the atoms, as in an electride, count as an atom's unless the density has a maximum there.", "The values leave out spin–orbit coupling."], "caution": "The crystal's structure or ground state is in some doubt; see the notes after the results.", "values": {"mean_charges_e": {"Ca": 1.16, "La": 0.56, "Pt": -2.28}, "mean_basin_volumes_Å3": {"Ca": 18.3, "La": 34.8, "Pt": 38.0}}, "structure": {"cell": {"a": 4.156, "b": 12.939, "c": 9.364}, "sites": [["Ca", "4c", 0, 0.071, 0.25], ["La", "8f", 0, 0.3577, 0.0596], ["Pt", "4c", 0, 0.7633, 0.25]], "relaxed_in": "r²SCAN", "starting_structure": "a calculated one from the Alexandria database"}, "ground_state": {"method": "r²SCAN", "program": "our DFT code", "energy_above_hull_meV_per_atom": 81, "magnetic_order": "none"}, "notes_on_the_results": {"notes": ["The remaining notes are on the crystal's structure and ground state.", "Started from a learned potential's guess instead, DFT relaxes the crystal into another form, with space group Cmcm and 32.41 Å³ per atom, which is 7 meV per atom lower, and which the energy above the hull doesn't count."]}, "run_times": {"this_property": ["Our DFT code, r²SCAN single point with Bader charges (8 atoms, 400 k-points): 38 s on 4 vCPUs (AMD EPYC)."]}}